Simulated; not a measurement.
{"formula": "Dy3ReO7", "space_group": "C222_1", "property": "Bader charges", "method": {"name": "r²SCAN, with Bader's analysis of the density", "program": "our DFT code", "known_error": "In our tests on ten compounds of lanthanides with 4f in the core, our DFT code's charge on the lanthanide was 0.03 to 0.08 e higher than VASP's, and no other element's differed by more."}, "notes": ["Sites are numbered by element in the order of the structure's list, and are given only where an element's atoms differ by 0.05 e or more.", "A Bader charge is not an oxidation state: in a salt it's usually smaller, and in an alloy it also counts how the atoms share the space.", "Our own script averages the atoms' charges, and gives any maximum of the density on a bond between two like atoms of a non-metal or metalloid to those atoms.", "The values leave out spin–orbit coupling.", "The remaining notes are on the crystal's structure and ground state.", "Dy is calculated as trivalent, with its 4f electrons held in the core, so their moment and levels are left out. Its PAW file is pslibrary's, regenerated with an added f projector that was set by agreement with VASP.", "r²SCAN can choose the wrong magnetic order, or give one to a crystal that really has none."], "caution": "The crystal's structure or ground state is in some doubt; see the notes after the results.", "structure": {"cell": {"a": 7.481, "b": 10.454, "c": 7.38}, "sites": [["Dy", "4a", 0.0397, 0, 0], ["Dy", "8c", 0.2316, 0.2681, 0.7576], ["Re", "4a", 0.5021, 0, 0], ["O", "4b", 0, 0.1302, 0.25], ["O", "4b", 0, 0.574, 0.25], ["O", "4b", 0, 0.8635, 0.25], ["O", "8c", 0.174, 0.3703, 0.0391], ["O", "8c", 0.2034, 0.378, 0.4764]], "relaxed_in": "r²SCAN", "starting_structure": "a calculated one from the Materials Project"}, "values": {"mean_charges_e": {"Dy": 2.21, "Re": 2.59, "O": -1.32}, "charges_of_unlike_sites_e": {"O1": -1.44, "O2": -1.24, "O3": -1.42, "O4": -1.24, "O5": -1.32}, "mean_basin_volumes_Å3": {"Dy": 13.4, "Re": 10.7, "O": 13.3}}, "ground_state": {"method": "r²SCAN", "program": "our DFT code", "energy_above_hull_meV_per_atom": 25, "magnetic_order_without_4f_moments": "antiferromagnetic"}, "notes_on_the_results": {"notes": ["The remaining notes are on the crystal's structure and ground state.", "Learned potentials relaxed some other structures of this formula and put them higher, and DFT didn't calculate them, so one may still be lower.", "Without a U, the gap in r²SCAN of a compound with moments on an open d shell can be several times too narrow.", "The ground state leaves out spin–orbit coupling, which is strong on Re, and can change or remove the moments, and with them the order and any gap."]}, "run_times": {"this_property": ["Our DFT code, r²SCAN single point with Bader charges (22 atoms, 128 k-points, spin-polarised): 54 s on 16 vCPUs (AMD EPYC)."]}}